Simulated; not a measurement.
{"formula": "Na8TiP4", "space_group": "Fd-3m", "property": "refractive index and optical absorption", "method": {"name": "r²SCAN by independent particles, moved to HSE06's gap, without excitons, local fields, phonons or spin–orbit coupling", "program": "dft", "known_error": "In our tests on 54 crystals with direct gaps over 1.2 eV, it missed the refractive index measured below the gap by 3% on average, while Abbe numbers were about a quarter too high, and absorption near the edge was often only half the measured."}, "notes": ["The onsets share the error of HSE06's gap. In our tests on 150 semiconductors to which it gave 1 to 4 eV, HSE06 missed the measured gap by 0.3 eV on average, and was up to about 1 eV too narrow in ionic ones.", "Coordinates of k are in the reciprocal axes of the conventional cell.", "The remaining notes are on the crystal's structure and ground state.", "The gap in r²SCAN is typically 20 to 30% too narrow, by our tests."], "caution": "Some of these results are doubtful; see the notes after them.", "structure": {"origin_choice": 2, "cell": {"a": 13.389}, "sites": [["Na", "16c", 0, 0, 0], ["Na", "48f", 0.4044, 0.125, 0.125], ["Ti", "8a", 0.125, 0.125, 0.125], ["P", "32e", 0.229, 0.229, 0.229]], "relaxed_in": "r²SCAN", "starting_structure": "a guess, made by putting other elements into another crystal's structure, and relaxing or resizing it with learned potentials"}, "values": {"refractive_index_at_long_wavelengths": 2.5, "electronic_permittivity": 6.24, "refractive_index_at_589_nm": 3.19, "abbe_number": null, "onset_of_direct_absorption_at_1_per_μm_eV": 2.16, "onset_above_band_gap_eV": 0.09, "onset_of_direct_absorption_at_10_per_μm_eV": 2.26, "direct_absorption_at_589_nm_per_μm": 0, "efficiency_of_an_ideal_solar_cell_0.5_μm_thick_by_direct_absorption_percent": 18.4}, "ground_state": {"method": "r²SCAN", "program": "dft", "energy_above_hull_meV_per_atom": 0, "magnetic_order": "none"}, "notes_on_the_results": {"notes": ["Every transition is moved up by 0.22 eV, which makes the least direct gap 2.15 eV, as in HSE06. The band gap in HSE06 is 2.08 eV, and without phonons nothing is absorbed between the two.", "The transition across r²SCAN's least direct gap, at a point near k = (0.3, 0.3, 0.3), is weak: its Kane energy 2|p|²/m is 0.01 eV, as a mean over polarisations. That is summed over the 3 transitions within about 0.03 eV of the lowest. The first transition at that point whose mean Kane energy is 1 eV or more lies 0.16 eV higher.", "Up to 9 eV, the mean ε₂, smoothed by 0.1 eV, has 5 peaks, of which the lowest in energy and the most prominent are 4.8 at 2.5 eV, 11 at 3.1 eV, 8.3 at 4.8 eV and 5.8 at 5.8 eV.", "The index rises by 0.1560 from 656 to 486 nm, for an Abbe number of 14.1, which doesn't count, since the crystal absorbs at or near those wavelengths.", "Sunlight (AM1.5G) offers 12.9 mA/cm² above the band gap of 2.08 eV, of which a film 500 nm thick on a mirror, with no reflection at its front, absorbs 11.3 by direct transitions. With only the radiative loss of a perfect absorber with that gap, a film's efficiency would be 18.4%."]}, "run_times": {"this_property": ["HSE06 single point with band energies (26 atoms, 16 k-points, bands at 5 k-points): 87 s on 16 vCPUs (Intel Xeon).", "r²SCAN single point with independent-particle optics (26 atoms, 3×3×3 k-mesh, 225 bands, k·p interpolation between the k-points): 1.7 min on 4 vCPUs (Intel Xeon).", "r²SCAN single point with independent-particle optics (26 atoms, 3×3×3 k-mesh, 1 k-point for the optics, 54 empty bands): 29 s on 4 vCPUs (Intel Xeon).", "Together these used 32 vCPU-minutes."]}}